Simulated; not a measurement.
{"material": "Ti₃Pt₅ on H-terminated diamond(110)", "family": "contacts to diamond", "design": {"semiconductor": "diamond", "face": "(110)", "contact": "Ti3Pt5", "termination": "H"}, "name": "Ti₃Pt₅ on H-terminated diamond(110)", "semiconductor": "diamond", "semiconductor_face": "(110)", "contact": "Ti3Pt5", "contact_structure": "relaxed from COD 1522192", "contact_space_group": "Ibam", "spin": "none, so any magnetic order is left out", "terminating_element": "H", "segregated_element": null, "method": "Periodic cells of alternating semiconductor and contact, each with two interfaces and its own orientation of the contact, which takes the strain. The learned potential PET-MAD chose each cell's endings and arrangement. Our DFT code then relaxed all but the semiconductor's middle in r²SCAN (PAW, 480 eV). A barrier joins r²SCAN's Fermi level to the bulk's HSE06 band edges through the electrostatic potential in that middle, with spin–orbit coupling in the valence edge. It and the interface energy are means of the cell's two interfaces. The interface energy is against the bulk semiconductor and the strained contact, whose strain energy is the learned potential's, at the chemical potentials given, which are in the middle of any range that is left free, and against the pure element for any added atoms. That with no reservoir has each cell at the potentials that favour it least, of those that the two crystals allow. A relaxation has settled once its forces are under 0.12 eV/Å and the next step promises under 0.03 eV, or once they are under 0.35 eV/Å and two steps have gained under 0.03 eV.", "check_against_measurements": {"summary": "This method failed its comparison with measurements on such contacts. Against published hole barriers of 38 contacts on bare or terminated diamond, it was 0.62 eV off (root mean square), and 0.31 eV too high on average. The difference between two contacts or terminations was 0.66 eV off, which ties with the 0.67 eV of predicting none. Compounds and interface energies are unchecked. That comparison came before terminated faces were made to keep their order, and a rerun of most of those cases was no better. The calculated gap is 5.30 eV, against a measured 5.47 (as quoted by Baumann and Nemanich, Journal of Applied Physics 83, 2072, 1998). So these values are this method's, and aren't known to be a real contact's.", "properties": {}}, "notes": ["every interface is clean and at 0 K; the search lets the outer 3 to 4 Å of each crystal mix, which for a reactive metal can take up most or all of the contact, as that may be only 11 Å thick", "the search is short and can miss the lowest arrangement, and the barriers have no image lowering or band bending", "the k-mesh is shifted to leave out the zone's centre, so states at a band's very edge aren't sampled; a negative barrier means that the Fermi level lies in the band, and its size is rough", "VASP supplied the band edges' small steps from the k-mesh to the true extrema, and the spin–orbit shift", "each face has one terminating atom for each of its outer atoms, and the search favoured arrangements that keep that layer on it under the contact"], "caution": "Some of these results are doubtful; see the notes after them.", "electron_barrier_eV": 4.85, "hole_barrier_eV": 0.44, "hse06_band_gap_eV": 5.3, "interface_energy_J_per_m2": 1.02, "interface_energy_with_no_reservoir_J_per_m2": 1.11, "values_are": "means over the cells", "cells_without_a_result": 0, "barrier_standard_error_eV": 0.1, "barrier_standard_error_is": "from the 0.14 eV by which such a contact's cells usually scatter", "chemical_potentials_against_the_elements_eV": {"C": 0.0, "Ti": -1.37, "Pt": -0.82}, "cells": [{"contact_face": "(110)", "contact_strains_percent": [6.1, 0.6], "area_angstrom2": 53.8, "formula": "C192H24Pt28Ti16", "electron_barrier_eV": 4.83, "hole_barrier_eV": 0.47, "interface_energy_J_per_m2": 1.08, "k_mesh": [4, 4, 1], "largest_force_eV_per_angstrom": 0.246, "relaxation_settled": true, "thickest_mixed_layer_angstrom": 0.0, "contact_atoms": 44, "contact_atoms_over_3.6_angstrom_from_the_semiconductors": 39, "structure_from_the_learned_potential": {"lattice_angstrom": [[2.518, 7.121, 0.0], [-7.553, 0.0, 0.0], [2.88, 1.674, 37.272]], "species": ["Pt", "Pt", "Pt", "Ti", "Pt", "Ti", "Ti", "Pt", "Ti", "Pt", "Pt", "Pt", "H", "H", "H", "H", "H", "H", "H", "H", "H", "H", "H", "H", "C", "C", "C", "C", "C", "C", "C", "C", "C", "C", "C", "C", "C", "C", "C", "C", "C", "C", "C", "C", "C", "C", "C", "C", "C", "C", "C", "C", "C", "C", "C", "C", "C", "C", "C", "C", "C", "C", "C", "C", "C", "C", "C", "C", "C", "C", "C", "C", "C", "C", "C", "C", "C", "C", "C", "C", "C", "C", "C", "C", "C", "C", "C", "C", "C", "C", "C", "C", "C", "C", "C", "C", "C", "C", "C", "C", "C", "C", "C", "C", "C", "C", "C", "C", "C", "C", "C", "C", "C", "C", "C", "C", "C", "C", "C", "C", "C", "C", "C", "C", "C", "C", "C", "C", "C", "C", "C", "C", "C", "C", "C", "C", "C", "C", "C", "C", "C", "C", "C", "C", "C", "C", "C", "C", "C", "C", "C", "C", "C", "C", "C", "C", "C", "C", "C", "C", "C", "C", "C", "C", "C", "C", "C", "C", "C", "C", "C", "C", "C", "C", "C", "C", "C", "C", "C", "C", "C", "C", "C", "C", "C", "C", "C", "C", "C", "C", "C", "C", "C", "C", "C", "C", "C", "C", "C", "C", "C", "C", "C", "C", "C", "C", "C", "C", "C", "C", "C", "C", "C", "C", "C", "C", "H", "H", "H", "H", "H", "H", "H", "H", "H", "H", "H", "H", "Pt", "Pt", "Pt", "Ti", "Pt", "Ti", "Ti", "Pt", "Ti", "Pt", "Pt", "Pt", "Ti", "Pt", "Pt", "Ti", "Pt", "Pt", "Pt", "Ti", "Pt", "Ti", "Ti", "Pt", "Ti", "Pt", "Pt", "Pt", "Ti", "Pt", "Pt", "Ti"], "cartesian_positions_angstrom": [[-5.745, -0.07, -15.35], [-0.964, 0.502, -15.015], [-3.598, 4.243, -15.025], [-3.563, 1.468, -14.58], [0.793, 4.557, -14.16], [-6.665, 1.988, -13.818], [-1.594, 5.499, -13.814], [-1.589, 2.863, -13.522], [-4.717, 5.994, -13.407], [-4.618, 3.165, -12.856], [-2.324, -0.082, -12.842], [-5.156, 0.346, -12.571], [-0.002, 6.808, -10.34], [-5.036, 3.244, -10.338], [-2.52, 6.797, -10.334], [1.262, 4.764, -10.332], [-3.771, 4.77, -10.323], [-6.293, 1.199, -10.325], [-1.273, 1.221, -10.342], [-1.266, 4.759, -10.325], [-2.524, 3.236, -10.336], [-0.002, 3.239, -10.339], [-3.785, 1.215, -10.329], [-5.042, 6.817, -10.314], [-3.775, 5.361, -9.402], [-1.261, 5.356, -9.409], [-0.002, 6.212, -9.411], [-1.263, 1.798, -9.413], [1.256, 5.357, -9.412], [-0.004, 2.653, -9.414], [-5.037, 6.21, -9.402], [-5.04, 2.652, -9.408], [-2.518, 6.205, -9.4], [-2.519, 2.655, -9.41], [-6.298, 1.8, -9.408], [-3.779, 1.804, -9.407], [-5.038, 3.564, -8.18], [1.256, 4.447, -8.179], [-2.52, 0.003, -8.182], [-3.781, 4.449, -8.176], [-1.259, 0.886, -8.181], [0.001, 0.003, -8.178], [-0.002, 3.561, -8.181], [-5.038, 0.003, -8.18], [-1.262, 4.444, -8.178], [-2.523, 3.564, -8.18], [-6.296, 0.888, -8.18], [-3.779, 0.889, -8.182], [-5.036, 2.672, -6.917], [1.256, 5.342, -6.921], [-1.262, 5.341, -6.92], [-5.04, 6.232, -6.92], [-2.518, 2.672, -6.92], [-1.258, 1.781, -6.923], [-2.521, 6.234, -6.919], [-0.002, 6.233, -6.918], [-3.778, 1.78, -6.92], [-3.78, 5.343, -6.918], [-6.293, 1.779, -6.919], [0.001, 2.671, -6.921], [-1.256, 4.452, -5.663], [-0.004, -0.004, -5.662], [-2.516, 3.562, -5.664], [-3.779, 0.895, -5.662], [-2.523, 0.002, -5.661], [-5.033, 3.562, -5.661], [-2.52, 7.125, -5.664], [1.26, 4.452, -5.664], [-6.3, 0.891, -5.659], [-3.776, 4.453, -5.661], [-1.262, 0.892, -5.665], [0.001, 3.559, -5.664], [-5.037, 6.229, -4.405], [-2.519, 2.672, -4.406], [-0.003, 6.233, -4.407], [-1.259, 5.34, -4.406], [-3.776, 1.781, -4.405], [1.255, 5.342, -4.404], [-1.258, 1.783, -4.406], [-5.034, 2.671, -4.406], [-3.776, 5.342, -4.405], [-6.294, 1.784, -4.403], [-2.517, 6.233, -4.408], [0.001, 2.673, -4.405], [-2.518, 0.0, -3.147], [-1.259, 4.451, -3.147], [-2.518, 3.561, -3.147], [-3.777, 0.89, -3.147], [-7.553, 0.0, -3.147], [1.259, 4.451, -3.147], [0.0, 3.561, -3.147], [-1.259, 0.89, -3.147], [-5.036, 0.0, -3.147], [-3.777, 4.451, -3.147], [-5.036, 3.561, -3.147], [-6.294, 0.89, -3.147], [-1.259, 1.78, -1.888], [0.0, 6.231, -1.888], [-1.259, 5.341, -1.888], [-2.518, 2.67, -1.888], [-6.294, 1.78, -1.888], [-5.036, 6.231, -1.888], [1.259, 5.341, -1.888], [0.0, 2.67, -1.888], [-3.777, 1.78, -1.888], [-2.518, 6.231, -1.888], [-3.777, 5.341, -1.888], [-5.036, 2.67, -1.888], [0.0, 3.561, -0.629], [-1.259, 0.89, -0.629], [-2.518, 0.0, -0.629], [-1.259, 4.451, -0.629], [-5.036, 3.561, -0.629], [-6.294, 0.89, -0.629], [0.0, 0.0, -0.629], [1.259, 4.451, -0.629], [-2.518, 3.561, -0.629], [-3.777, 0.89, -0.629], [-5.036, 0.0, -0.629], [-3.777, 4.451, -0.629], [1.259, 5.341, 0.629], [0.0, 2.67, 0.629], [-1.259, 1.78, 0.629], [0.0, 6.231, 0.629], [-3.777, 5.341, 0.629], [-5.036, 2.67, 0.629], [-6.294, 1.78, 0.629], [-5.036, 6.231, 0.629], [-1.259, 5.341, 0.629], [-2.518, 2.67, 0.629], [-3.777, 1.78, 0.629], [-2.518, 6.231, 0.629], [-7.553, 0.0, 1.888], [1.259, 4.451, 1.888], [0.0, 3.561, 1.888], [-1.259, 0.89, 1.888], [-5.036, 0.0, 1.888], [-3.777, 4.451, 1.888], [-5.036, 3.561, 1.888], [-6.294, 0.89, 1.888], [-2.518, 0.0, 1.888], [-1.259, 4.451, 1.888], [-2.518, 3.561, 1.888], [-3.777, 0.89, 1.888], [-6.294, 1.78, 3.147], [-5.036, 6.231, 3.147], [1.259, 5.341, 3.147], [0.0, 2.67, 3.147], [-3.777, 1.78, 3.147], [-2.518, 6.231, 3.147], [-3.777, 5.341, 3.147], [-5.036, 2.67, 3.147], [-1.259, 1.78, 3.147], [0.0, 6.231, 3.147], [-1.259, 5.341, 3.147], [-2.518, 2.67, 3.147], [0.002, 3.562, 4.406], [-1.261, 0.888, 4.404], [-5.038, -0.0, 4.405], [-2.52, 3.562, 4.405], [-3.78, 0.891, 4.406], [-1.26, 4.449, 4.404], [-7.552, 0.003, 4.405], [-6.294, 0.891, 4.406], [-5.035, 3.562, 4.406], [-2.522, 0.002, 4.404], [1.26, 4.453, 4.408], [-3.776, 4.452, 4.406], [-0.002, 2.67, 5.662], [-1.261, 1.779, 5.661], [-1.26, 5.339, 5.662], [-6.296, 1.78, 5.662], [-2.52, 2.672, 5.662], [-0.002, 6.234, 5.661], [-5.038, 2.672, 5.664], [-3.779, 1.781, 5.663], [-2.518, 6.233, 5.663], [-5.039, 6.234, 5.662], [1.256, 5.342, 5.663], [-3.779, 5.343, 5.662], [-1.26, 0.892, 6.919], [-0.004, 3.56, 6.919], [1.252, 4.456, 6.918], [-2.519, -0.001, 6.92], [-6.297, 0.892, 6.921], [-3.776, 0.893, 6.921], [-3.78, 4.453, 6.919], [-2.521, 3.56, 6.919], [-1.263, 4.453, 6.92], [-7.555, 0.0, 6.919], [-5.042, 3.563, 6.919], [-2.518, 7.123, 6.921], [-2.519, 2.665, 8.176], [1.252, 5.35, 8.178], [-1.261, 1.781, 8.181], [-0.004, 2.667, 8.177], [-0.006, 6.234, 8.183], [-3.778, 5.349, 8.178], [-3.782, 1.786, 8.18], [-5.04, 6.232, 8.179], [-1.262, 5.346, 8.18], [-6.299, 1.784, 8.182], [-2.519, 6.234, 8.183], [-5.041, 2.667, 8.176], [1.256, 4.431, 9.395], [-5.042, 3.579, 9.402], [0.0, 3.58, 9.403], [-2.523, 3.582, 9.4], [-1.26, 4.429, 9.403], [-2.524, 0.025, 9.413], [-7.558, 0.021, 9.41], [-3.784, 4.433, 9.403], [-3.784, 0.876, 9.41], [-1.262, 0.874, 9.412], [-5.041, 0.022, 9.415], [-6.3, 0.872, 9.413], [-5.038, 6.546, 10.328], [-3.784, 5.03, 10.32], [0.007, 2.992, 10.326], [-5.045, 2.985, 10.32], [-2.519, 2.989, 10.318], [-1.254, 1.47, 10.328], [1.262, 5.022, 10.331], [-0.004, 6.555, 10.333], [-2.519, 6.55, 10.334], [-3.768, 1.466, 10.33], [-1.25, 5.012, 10.338], [-6.302, 1.466, 10.341], [1.322, 4.578, 12.649], [-6.774, 1.773, 12.906], [-1.5, 4.986, 12.919], [-4.166, 6.023, 13.463], [-2.262, 2.032, 13.606], [-4.736, 2.914, 13.892], [0.266, 6.524, 13.897], [-4.647, 0.342, 14.236], [-0.273, 3.425, 14.659], [-2.882, 4.406, 15.078], [-0.226, 0.65, 15.069], [-5.651, 4.971, 15.427], [-2.918, 1.565, 16.041], [-5.735, 2.244, 16.279], [-0.694, 5.807, 16.28], [-3.541, 6.471, 16.533], [-0.853, 3.03, 17.258], [-3.667, 3.673, 17.537], [-1.176, 0.162, 17.531], [1.339, 4.575, 17.98], [-4.349, 0.554, 18.202], [-6.779, 1.514, 18.675], [-1.74, 5.065, 18.675], [-4.168, 6.025, 19.146], [-2.297, 2.001, 19.362], [-4.85, 2.911, 19.803], [0.229, 6.415, 19.795], [-0.114, 3.552, 20.092], [-4.971, 0.111, 20.805], [-0.269, 0.777, 21.071], [-2.78, 4.33, 21.072], [-5.594, 5.014, 21.306]]}, "structure_relaxed_in_r2scan": {"lattice_angstrom": [[2.518, 7.121, 0.0], [-7.553, 0.0, 0.0], [2.879, 1.654, 37.268]], "species": ["Pt", "Pt", "Pt", "Ti", "Pt", "Ti", "Ti", "Pt", "Ti", "Pt", "Pt", "Pt", "H", "H", "H", "H", "H", "H", "H", "H", "H", "H", "H", "H", "C", "C", "C", "C", "C", "C", "C", "C", "C", "C", "C", "C", "C", "C", "C", "C", "C", "C", "C", "C", "C", "C", "C", "C", "C", "C", "C", "C", "C", "C", "C", "C", "C", "C", "C", "C", "C", "C", "C", "C", "C", "C", "C", "C", "C", "C", "C", "C", "C", "C", "C", "C", "C", "C", "C", "C", "C", "C", "C", "C", "C", "C", "C", "C", "C", "C", "C", "C", "C", "C", "C", "C", "C", "C", "C", "C", "C", "C", "C", "C", "C", "C", "C", "C", "C", "C", "C", "C", "C", "C", "C", "C", "C", "C", "C", "C", "C", "C", "C", "C", "C", "C", "C", "C", "C", "C", "C", "C", "C", "C", "C", "C", "C", "C", "C", "C", "C", "C", "C", "C", "C", "C", "C", "C", "C", "C", "C", "C", "C", "C", "C", "C", "C", "C", "C", "C", "C", "C", "C", "C", "C", "C", "C", "C", "C", "C", "C", "C", "C", "C", "C", "C", "C", "C", "C", "C", "C", "C", "C", "C", "C", "C", "C", "C", "C", "C", "C", "C", "C", "C", "C", "C", "C", "C", "C", "C", "C", "C", "C", "C", "C", "C", "C", "C", "C", "C", "C", "C", "C", "C", "C", "C", "H", "H", "H", "H", "H", "H", "H", "H", "H", "H", "H", "H", "Pt", "Pt", "Pt", "Ti", "Pt", "Ti", "Ti", "Pt", "Ti", "Pt", "Pt", "Pt", "Ti", "Pt", "Pt", "Ti", "Pt", "Pt", "Pt", "Ti", "Pt", "Ti", "Ti", "Pt", "Ti", "Pt", "Pt", "Pt", "Ti", "Pt", "Pt", "Ti"], "cartesian_positions_angstrom": [[-5.769, -0.057, -15.42], [-0.989, 0.56, -15.019], [-3.59, 4.246, -15.027], [-3.551, 1.515, -14.583], [0.804, 4.597, -14.173], [-6.653, 2.006, -13.87], [-1.601, 5.55, -13.864], [-1.523, 2.95, -13.55], [-4.744, 6.008, -13.446], [-4.609, 3.133, -12.868], [-2.393, -0.009, -12.86], [-5.201, 0.353, -12.569], [-0.009, 6.784, -10.353], [-5.029, 3.212, -10.352], [-2.515, 6.795, -10.345], [1.249, 4.766, -10.337], [-3.77, 4.766, -10.334], [-6.288, 1.222, -10.345], [-1.258, 1.198, -10.333], [-1.259, 4.771, -10.337], [-2.528, 3.23, -10.344], [0.003, 3.234, -10.341], [-3.774, 1.215, -10.332], [-5.029, 6.792, -10.344], [-3.776, 5.359, -9.414], [-1.257, 5.358, -9.416], [-0.001, 6.21, -9.413], [-1.259, 1.793, -9.417], [1.256, 5.357, -9.418], [0.002, 2.648, -9.42], [-5.036, 6.208, -9.416], [-5.034, 2.642, -9.411], [-2.517, 6.208, -9.407], [-2.52, 2.648, -9.419], [-6.292, 1.797, -9.412], [-3.776, 1.794, -9.408], [-5.035, 3.563, -8.19], [1.26, 4.447, -8.188], [-2.517, 0.006, -8.188], [-3.775, 4.445, -8.184], [-1.258, 0.887, -8.185], [-0.001, 0.003, -8.188], [0.002, 3.564, -8.188], [-5.035, 0.004, -8.184], [-1.258, 4.444, -8.184], [-2.517, 3.562, -8.188], [-6.294, 0.884, -8.187], [-3.776, 0.885, -8.184], [-5.036, 2.669, -6.924], [1.259, 5.34, -6.925], [-1.257, 5.34, -6.925], [-5.034, 6.23, -6.924], [-2.518, 2.667, -6.925], [-1.258, 1.78, -6.923], [-2.516, 6.228, -6.921], [0.0, 6.23, -6.927], [-3.777, 1.778, -6.925], [-3.775, 5.339, -6.923], [-6.295, 1.778, -6.924], [0.0, 2.67, -6.925], [-1.258, 4.45, -5.667], [-0.002, 0.001, -5.665], [-2.515, 3.56, -5.667], [-3.78, 0.888, -5.666], [-2.517, 0.001, -5.668], [-5.035, 3.56, -5.665], [-2.519, 7.12, -5.665], [1.261, 4.451, -5.665], [-6.295, 0.887, -5.665], [-3.775, 4.448, -5.663], [-1.26, 0.89, -5.665], [0.004, 3.561, -5.664], [-5.036, 6.232, -4.405], [-2.516, 2.67, -4.406], [-0.0, 6.231, -4.406], [-1.259, 5.34, -4.406], [-3.776, 1.781, -4.406], [1.26, 5.341, -4.406], [-1.259, 1.778, -4.405], [-5.037, 2.67, -4.405], [-3.777, 5.34, -4.405], [-6.293, 1.778, -4.407], [-2.52, 6.231, -4.407], [-0.001, 2.667, -4.405], [-2.518, 0.0, -3.147], [-1.259, 4.451, -3.147], [-2.518, 3.561, -3.147], [-3.777, 0.89, -3.147], [-7.553, 0.0, -3.147], [1.259, 4.451, -3.147], [0.0, 3.561, -3.147], [-1.259, 0.89, -3.147], [-5.036, 0.0, -3.147], [-3.777, 4.451, -3.147], [-5.036, 3.561, -3.147], [-6.294, 0.89, -3.147], [-1.259, 1.78, -1.888], [0.0, 6.231, -1.888], [-1.259, 5.341, -1.888], [-2.518, 2.67, -1.888], [-6.294, 1.78, -1.888], [-5.036, 6.231, -1.888], [1.259, 5.341, -1.888], [0.0, 2.67, -1.888], [-3.777, 1.78, -1.888], [-2.518, 6.231, -1.888], [-3.777, 5.341, -1.888], [-5.036, 2.67, -1.888], [0.0, 3.561, -0.629], [-1.259, 0.89, -0.629], [-2.518, 0.0, -0.629], [-1.259, 4.451, -0.629], [-5.036, 3.561, -0.629], [-6.294, 0.89, -0.629], [0.0, 0.0, -0.629], [1.259, 4.451, -0.629], [-2.518, 3.561, -0.629], [-3.777, 0.89, -0.629], [-5.036, 0.0, -0.629], [-3.777, 4.451, -0.629], [1.259, 5.341, 0.629], [0.0, 2.67, 0.629], [-1.259, 1.78, 0.629], [0.0, 6.231, 0.629], [-3.777, 5.341, 0.629], [-5.036, 2.67, 0.629], [-6.294, 1.78, 0.629], [-5.036, 6.231, 0.629], [-1.259, 5.341, 0.629], [-2.518, 2.67, 0.629], [-3.777, 1.78, 0.629], [-2.518, 6.231, 0.629], [-7.553, 0.0, 1.888], [1.259, 4.451, 1.888], [0.0, 3.561, 1.888], [-1.259, 0.89, 1.888], [-5.036, 0.0, 1.888], [-3.777, 4.451, 1.888], [-5.036, 3.561, 1.888], [-6.294, 0.89, 1.888], [-2.518, 0.0, 1.888], [-1.259, 4.451, 1.888], [-2.518, 3.561, 1.888], [-3.777, 0.89, 1.888], [-6.294, 1.78, 3.147], [-5.036, 6.231, 3.147], [1.259, 5.341, 3.147], [0.0, 2.67, 3.147], [-3.777, 1.78, 3.147], [-2.518, 6.231, 3.147], [-3.777, 5.341, 3.147], [-5.036, 2.67, 3.147], [-1.259, 1.78, 3.147], [0.0, 6.231, 3.147], [-1.259, 5.341, 3.147], [-2.518, 2.67, 3.147], [0.0, 3.559, 4.406], [-1.259, 0.889, 4.405], [-5.034, 0.0, 4.406], [-2.519, 3.558, 4.407], [-3.776, 0.889, 4.405], [-1.261, 4.451, 4.406], [-7.553, -0.002, 4.404], [-6.295, 0.888, 4.406], [-5.036, 3.56, 4.405], [-2.516, -0.0, 4.406], [1.258, 4.453, 4.407], [-3.778, 4.451, 4.408], [-0.001, 2.668, 5.666], [-1.258, 1.778, 5.665], [-1.259, 5.342, 5.664], [-6.294, 1.779, 5.665], [-2.517, 2.667, 5.668], [-0.001, 6.231, 5.666], [-5.036, 2.669, 5.665], [-3.776, 1.779, 5.664], [-2.518, 6.231, 5.667], [-5.035, 6.23, 5.665], [1.259, 5.342, 5.668], [-3.776, 5.342, 5.666], [-1.259, 0.887, 6.924], [0.001, 3.559, 6.923], [1.262, 4.445, 6.923], [-2.52, 0.0, 6.925], [-6.293, 0.89, 6.926], [-3.779, 0.89, 6.925], [-3.776, 4.45, 6.925], [-2.516, 3.563, 6.925], [-1.257, 4.45, 6.924], [-7.551, -0.001, 6.926], [-5.031, 3.558, 6.924], [-2.518, 7.12, 6.927], [-2.518, 2.666, 8.186], [1.261, 5.347, 8.185], [-1.259, 1.783, 8.186], [-0.0, 2.664, 8.184], [0.002, 6.228, 8.187], [-3.776, 5.344, 8.189], [-3.775, 1.783, 8.19], [-5.033, 6.227, 8.188], [-1.257, 5.347, 8.188], [-6.293, 1.785, 8.189], [-2.518, 6.226, 8.191], [-5.032, 2.665, 8.186], [1.26, 4.425, 9.406], [-5.034, 3.576, 9.414], [-0.0, 3.576, 9.411], [-2.517, 3.574, 9.42], [-1.258, 4.426, 9.413], [-2.517, 0.017, 9.419], [-7.55, 0.02, 9.416], [-3.775, 4.427, 9.416], [-3.776, 0.872, 9.423], [-1.257, 0.871, 9.421], [-5.035, 0.017, 9.421], [-6.292, 0.871, 9.421], [-5.039, 6.555, 10.339], [-3.779, 5.003, 10.346], [-0.001, 2.99, 10.332], [-5.046, 2.988, 10.334], [-2.512, 2.987, 10.342], [-1.257, 1.453, 10.346], [1.253, 5.008, 10.346], [-0.001, 6.551, 10.34], [-2.515, 6.549, 10.342], [-3.78, 1.458, 10.344], [-1.253, 5.006, 10.348], [-6.296, 1.457, 10.351], [1.355, 4.627, 12.642], [-6.795, 1.867, 12.923], [-1.453, 4.976, 12.931], [-4.14, 6.062, 13.514], [-2.33, 2.008, 13.626], [-4.751, 2.947, 13.934], [0.269, 6.532, 13.934], [-4.662, 0.36, 14.245], [-0.299, 3.442, 14.65], [-2.862, 4.399, 15.087], [-0.246, 0.705, 15.078], [-5.633, 5.008, 15.49], [-2.912, 1.586, 16.058], [-5.728, 2.265, 16.306], [-0.695, 5.829, 16.307], [-3.522, 6.5, 16.536], [-0.863, 3.035, 17.249], [-3.666, 3.722, 17.549], [-1.142, 0.159, 17.542], [1.34, 4.589, 18.008], [-4.354, 0.566, 18.184], [-6.784, 1.532, 18.67], [-1.734, 5.073, 18.668], [-4.166, 6.038, 19.154], [-2.303, 2.015, 19.328], [-4.85, 2.881, 19.789], [0.186, 6.446, 19.782], [-0.102, 3.571, 20.089], [-4.999, 0.107, 20.804], [-0.271, 0.777, 21.034], [-2.79, 4.339, 21.032], [-5.607, 5.02, 21.28]]}}, {"contact_face": "(101)", "contact_strains_percent": [5.9, -6.3], "area_angstrom2": 53.8, "formula": "C168H24Pt30Ti18", "electron_barrier_eV": 4.88, "hole_barrier_eV": 0.41, "interface_energy_J_per_m2": 0.97, "rough_electron_barriers_at_the_semiconductors_upper_and_lower_faces_from_the_field_in_its_middle_eV": [4.76, 5.01], "k_mesh": [4, 4, 1], "largest_force_eV_per_angstrom": 0.261, "relaxation_settled": true, "thickest_mixed_layer_angstrom": 0.0, "contact_atoms": 48, "contact_atoms_over_3.6_angstrom_from_the_semiconductors": 48, "structure_from_the_learned_potential": {"lattice_angstrom": [[0.0, 7.121, 0.0], [-7.553, 0.0, 0.0], [0.774, -1.365, 35.374]], "species": ["Pt", "Ti", "Ti", "Pt", "Pt", "Pt", "Ti", "Pt", "Ti", "Pt", "Pt", "Pt", "Ti", "Ti", "Pt", "Pt", "H", "H", "H", "H", "H", "H", "H", "H", "H", "H", "H", "H", "C", "C", "C", "C", "C", "C", "C", "C", "C", "C", "C", "C", "C", "C", "C", "C", "C", "C", "C", "C", "C", "C", "C", "C", "C", "C", "C", "C", "C", "C", "C", "C", "C", "C", "C", "C", "C", "C", "C", "C", "C", "C", "C", "C", "C", "C", "C", "C", "C", "C", "C", "C", "C", "C", "C", "C", "C", "C", "C", "C", "C", "C", "C", "C", "C", "C", "C", "C", "C", "C", "C", "C", "C", "C", "C", "C", "C", "C", "C", "C", "C", "C", "C", "C", "C", "C", "C", "C", "C", "C", "C", "C", "C", "C", "C", "C", "C", "C", "C", "C", "C", "C", "C", "C", "C", "C", "C", "C", "C", "C", "C", "C", "C", "C", "C", "C", "C", "C", "C", "C", "C", "C", "C", "C", "C", "C", "C", "C", "C", "C", "C", "C", "C", "C", "C", "C", "C", "C", "C", "C", "C", "C", "C", "C", "C", "C", "C", "C", "C", "C", "C", "C", "C", "C", "C", "C", "C", "C", "C", "C", "C", "C", "C", "C", "C", "C", "C", "C", "H", "H", "H", "H", "H", "H", "H", "H", "H", "H", "H", "H", "Pt", "Pt", "Ti", "Ti", "Pt", "Pt", "Pt", "Ti", "Pt", "Ti", "Pt", "Pt", "Pt", "Ti", "Ti", "Pt", "Ti", "Pt", "Pt", "Ti", "Pt", "Pt", "Pt", "Ti", "Ti", "Pt", "Pt", "Pt", "Ti", "Pt", "Pt", "Ti"], "cartesian_positions_angstrom": [[-3.132, 3.102, -13.298], [-1.149, 4.918, -13.208], [-5.619, 4.053, -12.932], [-1.767, 0.476, -12.975], [-3.824, 5.832, -13.088], [-7.377, 2.293, -12.907], [-4.663, 1.141, -12.714], [-6.651, 6.496, -12.718], [-1.723, 2.525, -11.09], [-7.264, 4.346, -10.91], [-2.428, 4.98, -10.908], [-4.532, 3.198, -10.769], [-5.048, 5.802, -10.63], [-0.696, 6.771, -10.675], [-3.297, 0.598, -10.521], [-6.157, 1.103, -10.588], [-6.271, 1.212, -7.821], [-7.544, 3.233, -7.816], [-3.774, 1.204, -7.815], [-1.25, 4.766, -7.814], [-5.025, 3.236, -7.818], [-2.515, 6.81, -7.812], [-1.257, 1.214, -7.826], [-7.531, 6.825, -7.809], [-3.767, 4.77, -7.814], [-2.521, 3.24, -7.824], [-6.294, 4.762, -7.816], [-5.029, 6.826, -7.803], [-6.287, 5.354, -6.894], [-1.253, 5.36, -6.895], [-6.286, 1.8, -6.894], [-7.545, 2.651, -6.891], [-5.027, 2.651, -6.893], [-5.029, 6.21, -6.895], [-1.251, 1.798, -6.899], [0.007, 6.212, -6.897], [-2.512, 6.212, -6.894], [-3.77, 5.359, -6.891], [-3.769, 1.796, -6.894], [-2.51, 2.653, -6.899], [-6.292, 4.442, -5.664], [-1.261, 4.448, -5.667], [-2.517, 3.562, -5.669], [0.01, -0.0, -5.666], [-5.029, -0.001, -5.665], [-6.287, 0.888, -5.668], [-7.557, 3.564, -5.665], [-3.776, 4.446, -5.665], [-1.251, 0.888, -5.669], [-5.032, 3.56, -5.664], [-3.768, 0.885, -5.665], [-2.51, -0.001, -5.665], [-5.033, 2.671, -4.405], [-6.293, 5.338, -4.407], [-2.517, 2.672, -4.409], [-1.255, 5.338, -4.408], [-5.031, 6.227, -4.404], [-7.552, 6.23, -4.405], [-0.001, 2.671, -4.408], [-6.293, 1.781, -4.407], [-2.514, 6.229, -4.405], [-3.776, 1.778, -4.407], [-1.259, 1.776, -4.406], [-3.771, 5.336, -4.407], [0.0, 0.0, -3.147], [-1.259, 4.451, -3.147], [0.0, 3.561, -3.147], [-1.259, 0.89, -3.147], [-5.036, 0.0, -3.147], [-6.294, 4.451, -3.147], [-5.036, 3.561, -3.147], [-6.294, 0.89, -3.147], [-2.518, 0.0, -3.147], [-3.777, 4.451, -3.147], [-2.518, 3.561, -3.147], [-3.777, 0.89, -3.147], [-6.294, 1.78, -1.888], [0.0, 6.231, -1.888], [-6.294, 5.341, -1.888], [0.0, 2.67, -1.888], [-3.777, 1.78, -1.888], [-5.036, 6.231, -1.888], [-3.777, 5.341, -1.888], [-5.036, 2.67, -1.888], [-1.259, 1.78, -1.888], [-2.518, 6.231, -1.888], [-1.259, 5.341, -1.888], [-2.518, 2.67, -1.888], [-5.036, 3.561, -0.629], [-6.294, 0.89, -0.629], [-5.036, 0.0, -0.629], [-6.294, 4.451, -0.629], [-2.518, 3.561, -0.629], [-3.777, 0.89, -0.629], [-2.518, 0.0, -0.629], [-3.777, 4.451, -0.629], [0.0, 3.561, -0.629], [-1.259, 0.89, -0.629], [0.0, 0.0, -0.629], [-1.259, 4.451, -0.629], [-3.777, 5.341, 0.629], [-5.036, 2.67, 0.629], [-3.777, 1.78, 0.629], [-5.036, 6.231, 0.629], [-1.259, 5.341, 0.629], [-2.518, 2.67, 0.629], [-1.259, 1.78, 0.629], [-2.518, 6.231, 0.629], [-6.294, 5.341, 0.629], [-7.553, 2.67, 0.629], [-6.294, 1.78, 0.629], [-7.553, 6.231, 0.629], [-2.518, 0.0, 1.888], [-3.777, 4.451, 1.888], [-2.518, 3.561, 1.888], [-3.777, 0.89, 1.888], [0.0, 0.0, 1.888], [-1.259, 4.451, 1.888], [0.0, 3.561, 1.888], [-1.259, 0.89, 1.888], [-5.036, 0.0, 1.888], [-6.294, 4.451, 1.888], [-5.036, 3.561, 1.888], [-6.294, 0.89, 1.888], [-1.259, 1.78, 3.147], [-2.518, 6.231, 3.147], [-1.259, 5.341, 3.147], [-2.518, 2.67, 3.147], [-6.294, 1.78, 3.147], [-7.553, 6.231, 3.147], [-6.294, 5.341, 3.147], [-7.553, 2.67, 3.147], [-3.777, 1.78, 3.147], [-5.036, 6.231, 3.147], [-3.777, 5.341, 3.147], [-5.036, 2.67, 3.147], [-5.035, 0.002, 4.406], [-0.001, -0.001, 4.402], [-6.297, 0.891, 4.401], [-2.514, 0.001, 4.406], [-6.293, 4.452, 4.404], [-1.257, 0.893, 4.404], [0.002, 3.561, 4.405], [-3.774, 0.893, 4.406], [-2.513, 3.559, 4.404], [-5.032, 3.562, 4.406], [-3.772, 4.452, 4.406], [-1.256, 4.452, 4.406], [-5.031, 6.232, 5.664], [-1.254, 1.777, 5.661], [-7.552, 2.672, 5.661], [0.004, 6.232, 5.66], [-6.293, 1.778, 5.659], [-3.773, 1.781, 5.666], [-6.29, 5.341, 5.66], [-2.512, 6.234, 5.664], [-5.035, 2.672, 5.663], [-1.254, 5.341, 5.661], [-3.77, 5.341, 5.663], [-2.512, 2.672, 5.664], [-6.291, 4.452, 6.915], [-1.249, 0.891, 6.918], [-7.55, 3.56, 6.918], [-7.545, -0.001, 6.918], [-6.288, 0.89, 6.917], [-1.254, 4.453, 6.918], [-3.77, 0.887, 6.92], [-5.03, 7.121, 6.921], [-5.032, 3.562, 6.92], [-3.773, 4.451, 6.921], [-2.508, 7.123, 6.922], [-2.512, 3.562, 6.921], [-7.551, 6.229, 8.176], [-5.028, 2.669, 8.176], [-1.255, 5.344, 8.179], [-6.285, 1.783, 8.176], [-6.291, 5.346, 8.174], [-5.03, 6.226, 8.176], [-1.252, 1.783, 8.177], [-7.544, 2.666, 8.178], [-3.77, 1.784, 8.177], [-2.512, 6.228, 8.18], [-2.512, 2.668, 8.179], [-3.77, 5.346, 8.179], [-7.546, 0.02, 9.403], [-6.288, 0.87, 9.403], [-6.288, 4.431, 9.398], [-5.03, 0.024, 9.401], [-2.514, 0.024, 9.406], [-5.027, 3.584, 9.4], [-7.544, 3.583, 9.403], [-3.768, 4.43, 9.403], [-1.25, 4.431, 9.406], [-1.252, 0.868, 9.406], [-3.771, 0.877, 9.408], [-2.511, 3.584, 9.405], [-5.037, 6.538, 10.316], [-2.534, 6.541, 10.323], [-6.297, 1.465, 10.323], [-7.542, 2.99, 10.322], [-7.536, 6.551, 10.326], [-5.026, 3.002, 10.327], [-1.254, 1.465, 10.324], [-2.517, 2.997, 10.328], [-3.768, 1.48, 10.323], [-6.294, 5.019, 10.322], [-1.245, 5.026, 10.326], [-3.776, 5.016, 10.331], [-3.929, 5.193, 13.112], [-6.797, 5.702, 13.052], [-1.843, 6.65, 13.194], [-5.037, 0.49, 13.145], [-5.55, 3.095, 13.29], [-0.108, 1.322, 13.417], [-2.826, 1.95, 13.43], [-0.809, 3.777, 13.616], [-3.44, 6.922, 15.238], [-5.423, 5.15, 15.235], [-2.704, 3.994, 15.44], [-6.264, 0.46, 15.595], [-0.767, 5.819, 15.501], [-4.472, 2.243, 15.453], [-1.383, 1.377, 15.721], [-6.955, 3.189, 15.823], [-2.659, 5.59, 17.55], [-4.607, 3.785, 17.558], [-1.43, 3.058, 17.788], [-7.094, 4.742, 17.856], [-3.29, 1.162, 17.786], [-5.273, 6.489, 17.836], [-0.561, 7.135, 18.013], [-6.169, 1.809, 18.115], [-3.144, 3.118, 19.781], [-1.204, 4.919, 19.881], [-4.04, 5.557, 20.04], [-6.025, 3.768, 20.114], [-2.223, 0.189, 20.039], [-0.314, 1.851, 20.122], [-4.708, 1.139, 20.344], [-6.655, 6.458, 20.343]]}, "structure_relaxed_in_r2scan": {"lattice_angstrom": [[0.0, 7.121, 0.0], [-7.553, 0.0, 0.0], [0.763, -1.345, 35.351]], "species": ["Pt", "Ti", "Ti", "Pt", "Pt", "Pt", "Ti", "Pt", "Ti", "Pt", "Pt", "Pt", "Ti", "Ti", "Pt", "Pt", "H", "H", "H", "H", "H", "H", "H", "H", "H", "H", "H", "H", "C", "C", "C", "C", "C", "C", "C", "C", "C", "C", "C", "C", "C", "C", "C", "C", "C", "C", "C", "C", "C", "C", "C", "C", "C", "C", "C", "C", "C", "C", "C", "C", "C", "C", "C", "C", "C", "C", "C", "C", "C", "C", "C", "C", "C", "C", "C", "C", "C", "C", "C", "C", "C", "C", "C", "C", "C", "C", "C", "C", "C", "C", "C", "C", "C", "C", "C", "C", "C", "C", "C", "C", "C", "C", "C", "C", "C", "C", "C", "C", "C", "C", "C", "C", "C", "C", "C", "C", "C", "C", "C", "C", "C", "C", "C", "C", "C", "C", "C", "C", "C", "C", "C", "C", "C", "C", "C", "C", "C", "C", "C", "C", "C", "C", "C", "C", "C", "C", "C", "C", "C", "C", "C", "C", "C", "C", "C", "C", "C", "C", "C", "C", "C", "C", "C", "C", "C", "C", "C", "C", "C", "C", "C", "C", "C", "C", "C", "C", "C", "C", "C", "C", "C", "C", "C", "C", "C", "C", "C", "C", "C", "C", "C", "C", "C", "C", "C", "C", "H", "H", "H", "H", "H", "H", "H", "H", "H", "H", "H", "H", "Pt", "Pt", "Ti", "Ti", "Pt", "Pt", "Pt", "Ti", "Pt", "Ti", "Pt", "Pt", "Pt", "Ti", "Ti", "Pt", "Ti", "Pt", "Pt", "Ti", "Pt", "Pt", "Pt", "Ti", "Ti", "Pt", "Pt", "Pt", "Ti", "Pt", "Pt", "Ti"], "cartesian_positions_angstrom": [[-3.125, 3.1, -13.288], [-1.144, 4.932, -13.203], [-5.614, 4.096, -12.956], [-1.764, 0.49, -13.02], [-3.786, 5.816, -13.12], [-7.357, 2.304, -12.898], [-4.656, 1.139, -12.714], [-6.667, 6.52, -12.712], [-1.724, 2.489, -11.129], [-7.303, 4.357, -10.912], [-2.479, 4.953, -10.922], [-4.604, 3.174, -10.794], [-5.072, 5.806, -10.652], [-0.73, 6.739, -10.602], [-3.291, 0.603, -10.487], [-6.146, 1.051, -10.574], [-6.281, 1.218, -7.827], [-7.544, 3.245, -7.822], [-3.767, 1.215, -7.819], [-1.264, 4.768, -7.82], [-5.026, 3.238, -7.822], [-2.522, 6.801, -7.827], [-1.258, 1.21, -7.82], [-7.538, 6.797, -7.821], [-3.766, 4.76, -7.814], [-2.515, 3.242, -7.811], [-6.294, 4.759, -7.815], [-5.025, 6.812, -7.816], [-6.289, 5.359, -6.9], [-1.258, 5.356, -6.9], [-6.286, 1.802, -6.898], [-7.547, 2.654, -6.904], [-5.025, 2.652, -6.898], [-5.029, 6.211, -6.902], [-1.252, 1.801, -6.898], [0.003, 6.205, -6.895], [-2.514, 6.215, -6.901], [-3.77, 5.358, -6.898], [-3.769, 1.798, -6.893], [-2.512, 2.65, -6.893], [-6.293, 4.449, -5.667], [-1.253, 4.448, -5.667], [-2.513, 3.567, -5.668], [0.006, 0.005, -5.671], [-5.027, 0.001, -5.67], [-6.286, 0.885, -5.67], [-7.549, 3.562, -5.668], [-3.775, 4.445, -5.668], [-1.253, 0.886, -5.672], [-5.035, 3.564, -5.668], [-3.77, 0.887, -5.667], [-2.512, 0.002, -5.668], [-5.036, 2.669, -4.406], [-6.289, 5.344, -4.407], [-2.517, 2.672, -4.407], [-1.256, 5.342, -4.406], [-5.03, 6.234, -4.405], [-7.55, 6.231, -4.407], [-0.001, 2.671, -4.404], [-6.297, 1.781, -4.407], [-2.516, 6.232, -4.404], [-3.775, 1.781, -4.405], [-1.259, 1.779, -4.408], [-3.774, 5.34, -4.407], [0.0, 0.0, -3.147], [-1.259, 4.451, -3.147], [0.0, 3.561, -3.147], [-1.259, 0.89, -3.147], [-5.036, 0.0, -3.147], [-6.294, 4.451, -3.147], [-5.036, 3.561, -3.147], [-6.294, 0.89, -3.147], [-2.518, 0.0, -3.147], [-3.777, 4.451, -3.147], [-2.518, 3.561, -3.147], [-3.777, 0.89, -3.147], [-6.294, 1.78, -1.888], [0.0, 6.231, -1.888], [-6.294, 5.341, -1.888], [0.0, 2.67, -1.888], [-3.777, 1.78, -1.888], [-5.036, 6.231, -1.888], [-3.777, 5.341, -1.888], [-5.036, 2.67, -1.888], [-1.259, 1.78, -1.888], [-2.518, 6.231, -1.888], [-1.259, 5.341, -1.888], [-2.518, 2.67, -1.888], [-5.036, 3.561, -0.629], [-6.294, 0.89, -0.629], [-5.036, 0.0, -0.629], [-6.294, 4.451, -0.629], [-2.518, 3.561, -0.629], [-3.777, 0.89, -0.629], [-2.518, 0.0, -0.629], [-3.777, 4.451, -0.629], [0.0, 3.561, -0.629], [-1.259, 0.89, -0.629], [0.0, 0.0, -0.629], [-1.259, 4.451, -0.629], [-3.777, 5.341, 0.629], [-5.036, 2.67, 0.629], [-3.777, 1.78, 0.629], [-5.036, 6.231, 0.629], [-1.259, 5.341, 0.629], [-2.518, 2.67, 0.629], [-1.259, 1.78, 0.629], [-2.518, 6.231, 0.629], [-6.294, 5.341, 0.629], [-7.553, 2.67, 0.629], [-6.294, 1.78, 0.629], [-7.553, 6.231, 0.629], [-2.518, 0.0, 1.888], [-3.777, 4.451, 1.888], [-2.518, 3.561, 1.888], [-3.777, 0.89, 1.888], [0.0, 0.0, 1.888], [-1.259, 4.451, 1.888], [0.0, 3.561, 1.888], [-1.259, 0.89, 1.888], [-5.036, 0.0, 1.888], [-6.294, 4.451, 1.888], [-5.036, 3.561, 1.888], [-6.294, 0.89, 1.888], [-1.259, 1.78, 3.147], [-2.518, 6.231, 3.147], [-1.259, 5.341, 3.147], [-2.518, 2.67, 3.147], [-6.294, 1.78, 3.147], [-7.553, 6.231, 3.147], [-6.294, 5.341, 3.147], [-7.553, 2.67, 3.147], [-3.777, 1.78, 3.147], [-5.036, 6.231, 3.147], [-3.777, 5.341, 3.147], [-5.036, 2.67, 3.147], [-5.037, 0.001, 4.406], [-0.002, 0.0, 4.405], [-6.296, 0.889, 4.406], [-2.518, -0.001, 4.407], [-6.292, 4.45, 4.406], [-1.26, 0.889, 4.407], [0.002, 3.56, 4.408], [-3.777, 0.888, 4.407], [-2.516, 3.561, 4.406], [-5.034, 3.561, 4.407], [-3.775, 4.449, 4.406], [-1.256, 4.449, 4.408], [-5.034, 6.231, 5.663], [-1.258, 1.779, 5.667], [-7.552, 2.67, 5.668], [0.003, 6.233, 5.666], [-6.292, 1.78, 5.666], [-3.775, 1.779, 5.666], [-6.293, 5.341, 5.666], [-2.517, 6.23, 5.666], [-5.033, 2.67, 5.665], [-1.256, 5.341, 5.667], [-3.776, 5.34, 5.666], [-2.516, 2.67, 5.665], [-6.296, 4.451, 6.926], [-1.256, 0.891, 6.929], [-7.555, 3.56, 6.928], [-7.55, 0.0, 6.925], [-6.291, 0.891, 6.926], [-1.26, 4.454, 6.929], [-3.772, 0.89, 6.926], [-5.032, 7.12, 6.923], [-5.036, 3.562, 6.924], [-3.774, 4.449, 6.925], [-2.513, 7.119, 6.926], [-2.515, 3.558, 6.926], [-7.55, 6.229, 8.189], [-5.033, 2.667, 8.185], [-1.255, 5.345, 8.195], [-6.291, 1.783, 8.188], [-6.292, 5.344, 8.189], [-5.034, 6.229, 8.188], [-1.256, 1.785, 8.19], [-7.549, 2.667, 8.19], [-3.775, 1.782, 8.188], [-2.517, 6.225, 8.192], [-2.517, 2.666, 8.189], [-3.777, 5.343, 8.188], [-7.555, 0.014, 9.421], [-6.297, 0.869, 9.415], [-6.295, 4.432, 9.416], [-5.035, 0.019, 9.418], [-2.512, 0.018, 9.42], [-5.035, 3.582, 9.412], [-7.552, 3.577, 9.421], [-3.772, 4.429, 9.416], [-1.255, 4.432, 9.425], [-1.256, 0.876, 9.421], [-3.772, 0.868, 9.416], [-2.512, 3.574, 9.423], [-5.039, 6.539, 10.334], [-2.522, 6.538, 10.34], [-6.306, 1.462, 10.335], [-7.55, 2.982, 10.338], [-7.551, 6.54, 10.34], [-5.038, 3.001, 10.338], [-1.256, 1.47, 10.337], [-2.514, 2.981, 10.341], [-3.768, 1.465, 10.332], [-6.296, 5.017, 10.34], [-1.252, 5.022, 10.348], [-3.779, 5.014, 10.343], [-3.94, 5.224, 13.105], [-6.798, 5.677, 13.015], [-1.807, 6.663, 13.127], [-5.018, 0.471, 13.181], [-5.486, 3.105, 13.322], [-0.058, 1.326, 13.451], [-2.788, 1.922, 13.438], [-0.813, 3.791, 13.655], [-3.42, 6.88, 15.24], [-5.432, 5.139, 15.243], [-2.726, 3.969, 15.431], [-6.302, 0.462, 15.649], [-0.77, 5.788, 15.547], [-4.475, 2.183, 15.483], [-1.393, 1.347, 15.73], [-6.964, 3.178, 15.814], [-2.665, 5.579, 17.559], [-4.605, 3.767, 17.541], [-1.403, 3.051, 17.756], [-7.102, 4.769, 17.824], [-3.296, 1.174, 17.802], [-5.246, 6.453, 17.81], [-0.562, 7.167, 18.022], [-6.171, 1.813, 18.132], [-3.154, 3.122, 19.747], [-1.21, 4.89, 19.857], [-4.078, 5.602, 20.071], [-6.03, 3.762, 20.077], [-2.225, 0.167, 20.053], [-0.361, 1.876, 20.13], [-4.721, 1.167, 20.337], [-6.66, 6.476, 20.32]]}}], "notes_on_the_results": {"notes": ["at hole barriers under 0.59 eV the Fermi level is inside r²SCAN's own valence band, whose holes may hold the barrier up", "the search could add or remove atoms at the chemical potentials given, as if from a reservoir, and the interface energy includes what that gained; had the two crystals been their only source, with pure elements left over, the same cells would give 1.11 J/m², or less if those elements reacted in turn"]}, "run_times": ["structure search with the learned potential PET-MAD, 2 runs (240 to 260 atoms): 1,496 to 2,002 s each on 16 vCPUs (AMD EPYC).", "r²SCAN relaxation in our DFT code, 2 runs (240 to 260 atoms): 251 to 343 s each on 16 vCPUs (Intel Xeon).", "r²SCAN single point in our DFT code, 2 runs (240 to 260 atoms): 860 to 1,656 s each on 16 vCPUs (AMD EPYC, Intel Xeon)."]}